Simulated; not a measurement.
{"formula": "C13H11BrO2", "space_group": "P2_1", "property": "Bader charges", "method": {"name": "r²SCAN+rVV10, with Bader's analysis of the density", "program": "our DFT code", "known_error": "In our tests on over 100 crystals, our DFT code's and VASP's mean charges of an element differed by 0.01 e in the median, and by about 0.3 e at most, in perchlorates, where our DFT code's match a calculation with all the electrons."}, "notes": ["Sites are numbered by element in the order of the structure's list, and are given only where an element's atoms differ by 0.05 e or more.", "A Bader charge is not an oxidation state: in a salt it's usually smaller, and in an alloy it also counts how the atoms share the space.", "Our own script averages the atoms' charges, and gives any maximum of the density on a bond between two like atoms of a non-metal or metalloid to those atoms.", "The remaining notes are on the crystal's structure and ground state.", "In a crystal of molecules, the gap in r²SCAN+rVV10 was typically 35 to 45% narrower than by G₀W₀ in our tests."], "values": {"mean_charges_e": {"C": 0.14, "H": 0.05, "O": -1.18, "Br": -0.11}, "charges_of_unlike_sites_e": {"C1": -0.05, "C2": 1.0, "C3": 0.55, "C4": 0.02, "C5": 0.0, "C6": -0.04, "C7": 0.01, "C8": 0.47, "C9": -0.03, "C10": -0.1, "C11": 0.02, "C12": 0.01, "C13": 0.02, "H1": 0.1, "H2": 0.08, "H3": 0.06, "H4": 0.02, "H5": 0.08, "H6": 0.06, "H7": 0.02, "H8": 0.09, "H9": 0.03, "H10": 0.01, "H11": 0.03, "O1": -1.21, "O2": -1.14}, "mean_basin_volumes_Å3": {"C": 9.2, "H": 6.4, "O": 16.1, "Br": 36.5}}, "structure": {"cell": {"a": 7.437, "b": 6.565, "c": 10.635, "beta": 93.07}, "sites": [["C", "2a", 0.0395, 0.0017, 0.3532], ["C", "2a", 0.0413, 0.9741, 0.4905], ["C", "2a", 0.0562, 0.0108, 0.0921], ["C", "2a", 0.0667, 0.0177, 0.9623], ["C", "2a", 0.0894, 0.5202, 0.115], ["C", "2a", 0.1132, 0.4747, 0.7194], ["C", "2a", 0.1124, 0.5, 0.8534], ["C", "2a", 0.2054, 0.0741, 0.2914], ["C", "2a", 0.2223, 0.9522, 0.5603], ["C", "2a", 0.2554, 0.5101, 0.0608], ["C", "2a", 0.2698, 0.4986, 0.9322], ["C", "2a", 0.3743, 0.0655, 0.4992], ["C", "2a", 0.379, 0.0098, 0.3605], ["H", "2a", 0.0824, 0.531, 0.2164], ["H", "2a", 0.1981, 0.0232, 0.9234], ["H", "2a", 0.2006, 0.241, 0.2869], ["H", "2a", 0.207, -0.0027, 0.6582], ["H", "2a", 0.2362, 0.4283, 0.6767], ["H", "2a", 0.2508, 0.7877, 0.5607], ["H", "2a", 0.3536, 0.2298, 0.508], ["H", "2a", 0.4003, 0.4869, 0.8919], ["H", "2a", 0.3957, 0.8453, 0.3491], ["H", "2a", 0.4906, 0.0862, 0.317], ["H", "2a", 0.5033, 0.029, 0.548], ["O", "2a", 0.0991, 0.4656, 0.4536], ["O", "2a", 0.2115, 0.9992, 0.1638], ["Br", "2a", 0.4676, 0.5045, 0.1688]], "relaxed_in": "r²SCAN+rVV10", "starting_structure": "a measured one from the Crystallography Open Database"}, "ground_state": {"method": "r²SCAN+rVV10", "program": "our DFT code", "energy_above_hull_meV_per_atom": 214, "magnetic_order": "none"}, "notes_on_the_results": {"notes": ["The remaining notes are on the crystal's structure and ground state.", "Its volume ends 7% smaller than in the measured structure from which it began. The calculation leaves out thermal and zero-point expansion."]}, "run_times": {"this_property": ["Our DFT code, r²SCAN+rVV10 single point with Bader charges (54 atoms, 80 k-points): 36 s on 16 vCPUs (AMD EPYC)."]}}